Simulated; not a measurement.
{"formula": "ScCoGe", "space_group": "Pnma", "property": "relaxed structure and formation energy", "method": {"name": "r²SCAN", "program": "dft", "known_error": "On magnetic metals in our tests, it missed measured formation enthalpies by 0.08 eV per atom and volumes by 2% on average. Its competing phases and elements may have used any of our builds."}, "notes": ["A learned potential took the relaxation's first steps, and DFT finished it. No distortion of lower symmetry was looked for, except any that an order of spins or orbitals brings, so the crystal may be unstable against one.", "In our tests the cohesive energies of 22 transition metals missed by 0.4 eV per atom on average, and a compound carries its elements' errors in proportion.", "The states at the Fermi level are averaged over about 0.1 eV.", "The formation energy is relative to hcp Sc (ferromagnetic in r²SCAN, unlike the real metal; the moments lower it by about 40 meV per atom), ferromagnetic fcc Co (lower in r²SCAN than its usual form) and diamond Ge.", "r²SCAN puts the magnetic metals Cr, Fe and Co too low in energy beside many of their compounds, so one that has been made can seem unstable, most of all where that element is among its competing phases. In our tests, the formation energies of CoSb, Co₂P, Zr₂Co, HfCo₂, FeGe, FeSi and Cr₃Si lay about 0.1 to 0.2 eV per atom above measured ones, but those of Pt's alloys with Cr or Fe (CrPt₃, FePt, FePt₃ and Fe₃Pt) lay about as far below.", "r²SCAN can give a metal moments that are too large, or that the real one lacks, and can choose the wrong order."], "caution": "Some of these results are doubtful; see the notes after them.", "structure": {"cell": {"a": 6.534, "b": 4.069, "c": 6.953}, "sites": [["Sc", "4c", 0.0095, 0.25, 0.2036], ["Co", "4c", 0.3468, 0.25, 0.94], ["Ge", "4c", 0.2134, 0.25, 0.608]], "relaxed_in": "r²SCAN", "before_relaxation": {"source": "a calculated one from the Materials Project", "space_group": "Pnma", "cell": {"a": 6.482, "b": 4.044, "c": 6.952}, "sites": [["Sc", "4c", 0.0052, 0.25, 0.2016], ["Co", "4c", 0.3494, 0.25, 0.9399], ["Ge", "4c", 0.2136, 0.25, 0.6087]]}}, "values": {"formation_energy_eV_per_atom": -0.686, "energy_above_hull_meV_per_atom": 0, "cohesive_energy_eV_per_atom": 4.9, "band_gap_eV": 0.0, "states_at_fermi_level_per_eV_per_atom": 0.29, "unenhanced_sommerfeld_coefficient_mJ_per_K2_per_mol_of_atoms": 0.69, "density_g_per_cm3": 6.34, "volume_Å3_per_atom": 15.4, "magnetic_order": "antiferromagnetic", "kind_of_order_is_decided_in_this_method": true, "net_moment_μB_per_formula_unit": 0.0, "dimensions_of_bonding": 3, "is_polar": false, "nearest_neighbours_Å": {"Co–Ge": 2.38, "Sc–Co": 2.7}, "neighbours": {"Sc": "6 Co (4 at 2.70 to 2.87 and 2 at 3.25 Å), 6 Ge at 2.80 to 3.11 Å and 4 Sc (2 at 3.33 and 2 at 3.49 Å)", "Co": "4 Ge (2 at 2.38, 1 at 2.42 and 1 at 2.47 Å), 6 Sc (4 at 2.70 to 2.87 and 2 at 3.25 Å) and 2 Co at 2.97 Å", "Ge": "4 Co (2 at 2.38, 1 at 2.42 and 1 at 2.47 Å) and 6 Sc at 2.80 to 3.11 Å"}, "shortest_distances_of_other_pairs_Å": {"Ge–Ge": 3.76}, "lowest_mixture_of_other_formulas": [{"formula": "Sc3Co2Ge3", "space_group": "Cmcm", "share_of_atoms": 0.889, "formation_energy_eV_per_atom": -0.726, "structure_is_from": "the Materials Project"}, {"formula": "Co", "share_of_atoms": 0.111}], "energy_above_that_mixture_meV_per_atom": -41}, "notes_on_the_results": {"notes": ["The hull is built from a list of measured and predicted phases of these elements, in the same method. Most of those were relaxed by a learned potential and then loosely by DFT, which in a few left the potential's cell as it was. Where a further search of such a phase's structure and magnetic order ended lower and lowers the hull, that result counts.", "Learned potentials relaxed some other structures of this formula and put them higher, and DFT didn't calculate them, so one may still be lower. The nearest is in space group P-62m, and is estimated to lie about 25 meV per atom higher.", "The relaxed crystal is itself among the listed phases, one from the Materials Project, and the Materials Project or the COD lists a sample in its space group.", "In its magnetic order, a distortion strains the crystal by up to 0.3% and shifts atoms by up to 0.01 Å, which is averaged out in the structure that is given.", "It has no gap, as the valence and conduction bands overlap, by at least 0.27 eV."]}, "run_times": {"relaxation_and_ground_state": ["r²SCAN single point, 3 runs (12 atoms): from 19 s (240 k-points, light settings) to 50 s (54 k-points, spin-polarised) on 4 vCPUs (AMD EPYC), summing to 91 s.", "r²SCAN single point, 21 runs (spin-polarised): from 27 s (12 atoms, 250 k-points, light settings) to 2.5 min (12 atoms, 240 k-points, light settings) on 16 vCPUs (AMD EPYC), summing to 17 min.", "r²SCAN relaxation, 5 runs (spin-polarised): from 97 s (12 atoms, 224 k-points, 6 steps) to 4.9 min (24 atoms, 120 k-points, 9 steps) on 16 vCPUs (AMD EPYC), summing to 14 min.", "r²SCAN single point with band energies, 2 runs (24 atoms, 240 k-points, spin-polarised): 2.3 min (bands at 66 k-points) and 3.2 min (bands at 198 k-points) on 16 vCPUs (AMD EPYC).", "Together these used 9.9 vCPU-hours."]}}